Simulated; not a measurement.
{"formula": "C8H8Br2N4O2Re", "space_group": "C2/c", "property": "electric field gradients and quadrupole couplings", "method": {"name": "r²SCAN+rVV10", "program": "dft", "known_error": "In our tests on 74 crystals, none a known magnet or with a U, 83 quadrupole couplings lay typically 10% from the measured ones, but small ones can be far off, and in four salts with nearly degenerate d orbitals Fe's Mössbauer splittings were mostly 1.6 to 3 times too large."}, "notes": ["The gradients are for atoms at rest. Vzz is the tensor's principal value of largest size. A coupling is the size of eQVzz/h, for the isotope's tabulated quadrupole moment Q (Stone, IAEA, INDC(NDS)-0833, 2021). A site's number counts its element's sites in the structure's order. The gradients are calculated with harder PAW data than usual, which can change the gradients at elements other than Re by about a tenth.", "Spin–orbit coupling is left out, which can move the gradients at and beside Re. In our tests it moved some heavy elements' by next to nothing, and Bi's in Bi₂Se₃ by over half.", "The gradients are those of the magnetic state, whose order, uneven filling of the orbitals or slight distortion can give a site a gradient or an asymmetry that the structure's symmetry forbids. Where it makes a site's atoms differ, the largest is given. An NQR line leaves out the hyperfine field of that order, which would split it.", "Our tests had no ²H, and no ¹⁴N in a molecule. Where water or a CH₃, NH₃ or NH₄ group turns, a measured coupling is an average, and can be far smaller.", "The remaining notes are on the crystal's structure and ground state.", "Without a U, the gap in r²SCAN+rVV10 of a compound with moments on an open d shell can be several times too narrow.", "The magnetic orders were compared without spin–orbit coupling, which is strong on Re, and can change which is lowest.", "r²SCAN+rVV10 can choose the wrong magnetic order, or give one to a crystal that really has none."], "caution": "Some of these results are doubtful; see the notes after them.", "structure": {"cell": {"a": 7.303, "b": 13.944, "c": 12.511, "beta": 88.79}, "sites": [["Re", "4e", 0, 0.1335, 0.25], ["C", "8f", 0.0912, 0.3357, 0.3663], ["C", "8f", 0.1281, 0.0296, 0.3126], ["C", "8f", 0.1753, 0.2604, 0.6439], ["C", "8f", 0.2326, 0.3803, 0.4156], ["O", "8f", 0.2, 0.0371, 0.8481], ["N", "8f", 0.1217, 0.1817, 0.5919], ["N", "8f", 0.1506, 0.2477, 0.3289], ["H", "8f", -0.0039, 0.172, 0.5602], ["H", "8f", 0.047, 0.36, 0.1443], ["H", "8f", 0.0876, 0.3212, 0.6591], ["H", "8f", 0.2425, 0.4498, 0.4529], ["Br", "8f", 0.2298, 0.1483, 0.0967]], "relaxed_in": "r²SCAN+rVV10", "starting_structure": "a measured one from the Crystallography Open Database"}, "values": {"sites": {"Re": {"Vzz_1e21_V_per_m2": 47.3, "asymmetry": 0.75, "Vzz_axis": "at 90° to its shortest bond (to C)", "isotope": "187Re", "quadrupole_coupling_size_MHz": 2219, "highest_NQR_line_MHz": 612}, "C1": {"Vzz_1e21_V_per_m2": -2.82, "asymmetry": 0.21}, "C2": {"Vzz_1e21_V_per_m2": -7.16, "asymmetry": 0.08}, "C3": {"Vzz_1e21_V_per_m2": -2.39, "asymmetry": 0.43}, "C4": {"Vzz_1e21_V_per_m2": -3.06, "asymmetry": 0.14}, "O": {"Vzz_1e21_V_per_m2": -0.52, "asymmetry": 0.94, "isotope": "17O", "quadrupole_coupling_size_MHz": 0.32, "highest_NQR_line_MHz": 0.086}, "N1": {"Vzz_1e21_V_per_m2": -3.87, "asymmetry": 0.3, "isotope": "14N", "quadrupole_coupling_size_MHz": 1.91, "highest_NQR_line_MHz": 1.58}, "N2": {"Vzz_1e21_V_per_m2": -3.95, "asymmetry": 0.71, "isotope": "14N", "quadrupole_coupling_size_MHz": 1.95, "highest_NQR_line_MHz": 1.81}, "H1": {"Vzz_1e21_V_per_m2": 3.25, "asymmetry": 0.14, "isotope": "2H", "quadrupole_coupling_size_MHz": 0.225, "highest_NQR_line_MHz": 0.176}, "H2": {"Vzz_1e21_V_per_m2": 2.83, "asymmetry": 0.09, "isotope": "2H", "quadrupole_coupling_size_MHz": 0.196, "highest_NQR_line_MHz": 0.151}, "H3": {"Vzz_1e21_V_per_m2": 2.8, "asymmetry": 0.1, "isotope": "2H", "quadrupole_coupling_size_MHz": 0.193, "highest_NQR_line_MHz": 0.15}, "H4": {"Vzz_1e21_V_per_m2": 2.8, "asymmetry": 0.11, "isotope": "2H", "quadrupole_coupling_size_MHz": 0.193, "highest_NQR_line_MHz": 0.15}, "Br": {"Vzz_1e21_V_per_m2": 30.5, "asymmetry": 0.7, "isotope": "79Br", "quadrupole_coupling_size_MHz": 228, "highest_NQR_line_MHz": 123}}}, "ground_state": {"method": "r²SCAN+rVV10", "program": "dft", "energy_above_hull_meV_per_atom": 230, "magnetic_order": "ferromagnetic", "kind_of_order_is_decided_in_this_method": false}, "notes_on_the_results": {"notes": ["By Löwdin's projections, Re's d orbitals hold 5.67 electrons, and dxy + dx²−y² − (dxz + dyz)/2 − dz² is +0.13, with z along the axis of Vzz. These counts move charge from anions to cations, so they compare only between sites with like neighbours, and to about 0.03 electron. A positive imbalance makes Vzz more positive, but uneven p orbitals, which aren't counted, often outweigh it.", "Where the asymmetry is near 1, Vzz's sign and axis say little.", "The remaining notes are on the crystal's structure and ground state.", "The magnetic order is undecided, since the lowest states are too close to rank with confidence. The spins lie 7.3 Å or more apart and hardly couple, so they would be paramagnetic at all but the lowest temperatures.", "The gap depends on the order: in r²SCAN+rVV10 and on the same k-points, another state, with opposed spins and no net moment, has a gap that is 0.09 eV wider."]}, "run_times": {"this_property": ["r²SCAN+rVV10 single point with electric field gradients (50 atoms, 80 k-points, spin-polarised, 800 eV cutoff): 2.2 min on 16 vCPUs (AMD EPYC).", "r²SCAN+rVV10 single point (50 atoms, 80 k-points, spin-polarised): 77 s on 16 vCPUs (AMD EPYC).", "Together these used 56 vCPU-minutes."]}}